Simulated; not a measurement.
{"step": "Mo(CH2CHCH2)2* + H* → Mo(CH2CHCH2)* + CH3CHCH2*", "face": "Mo(110)", "about": "Part of a network of reactions for the thermal atomic layer deposition of Mo on itself. The slab was cut from the crystal at rev-vdW-DF2's lattice (a = 3.149 Å), and is 6.7 Å thick, with its lowest 50% of atoms held. In rev-vdW-DF2's tests of this slab with Cl, CO and an adatom, a finer k-mesh than the energies' moved an energy of adsorption by up to 0.03 eV (1.5%), a wider cell (where the site was the same) by 0.02 eV (0.8%), and more held layers by 0.02 eV (0.9%), where the percentages are of those energies' mean size. ", "method": "Plane-wave PAW DFT in our DFT code. rev-vdW-DF2 made the structures and vibrations, from starts that learned potentials proposed, and r²SCAN+rVV10, optB88-vdW and RPBE are single points on those structures. optB88-vdW is close kin to rev-vdW-DF2, so their agreement shows little, and RPBE has no dispersion, so it binds large fragments too weakly. A star marks what is adsorbed. Each fragment is alone in its cell on a clean face, where a film that grows is crowded and rough. Energies are electronic, with no zero-point energy unless they say so. The slab is Mo64, with its lowest 32 atoms held, in a cell of 1.12 nm² by 25 Å, with a dipole correction. Its k-mesh is 2×2 shifted for structures and 3×3 for energies, which are extrapolated from a Gaussian smearing of 0.2 eV. Each energy had a search for lower electronic states. rev-vdW-DF2's also tested for a magnet, and the other methods have spin only where it found one. Reactants and products are each at their lowest found, and apart, from runs that aren't among those timed here.", "search": "The learned potential PET-MAD began 64 scans, and refined the lowest.", "known_errors": ["Against 9 binding energies of H, O and small molecules on Ru, Rh and Ir, derived from measurements, the mean absolute error was 0.33 eV (29% of the mean size) in rev-vdW-DF2, 0.49 (43%) in r²SCAN+rVV10, 0.33 (29%) in optB88-vdW and 0.29 (25%) in RPBE. In rev-vdW-DF2, all of them were too strong. RPBE's error is mostly that of NH₃ and two alkanes, which it binds too weakly or not at all. In rev-vdW-DF2, 7 differences between them of over 0.2 eV (0.61 on average) were 25% off, and 100% had the right sign. So rev-vdW-DF2 missed our pass mark (0.2 eV and 25%, with differences under 50% off and 85% right in sign). Trends between faces are barely tested. No measured case had a halogen, a precursor or a large ligand, or was on Mo or a compound.", "In all 26 whole reactions that were checked against tabulated enthalpies (of metal halides, carbonyls and RuO₄), all four methods put the way from the gaseous precursor to the film too far uphill, by a mean 1.6 to 1.9 eV a molecule (47% to 57% of the mean size). Their spread doesn't show this error, and how it's shared among the steps is unknown.", "A random 162 steps were searched again on PET-MAD alone, about three times as hard and from another seed. In rev-vdW-DF2 its top was over 0.1 eV lower (about 14% of a typical barrier) in 24, and that much higher in 11. Only 10 of the lower ones were converged saddles that lead to the products, and those were at most 0.5 eV lower.", "As a test of the program alone, VASP made r²SCAN+rVV10 single points on the same structures for 1099 steps of smaller fragments without spin. Its barriers differed from our DFT code's by a mean 0.004 eV (0.6% of their mean size), and by at most 0.03."], "outcome": "Its barrier is unknown, which doesn't show that the step is slow. The search with the potential found no path from these reactants to these products.", "reaction_energy_eV": {"rev-vdW-DF2": 0.99, "r²SCAN+rVV10": 1.13, "optB88-vdW": 0.87, "RPBE": 0.65, "range": "0.48 eV, 53% of their mean size (0.26 eV without RPBE)", "signs": "agree"}, "run_times": ["a search for a fragment's poses with the learned potential PET-MAD (81 atoms): 335 s on 16 vCPUs (Intel Xeon).", "a search for a step's saddles with the learned potential PET-MAD (82 atoms): 1,797 s on 16 vCPUs (AMD EPYC)."]}